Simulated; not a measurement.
{"formula": "C6H14N4S2", "space_group": "P-1", "property": "band gap under pressure", "method": {"name": "r²SCAN+rVV10, from cells of slightly less and more volume with the shape and atoms relaxed, at 0 K", "program": "dft", "known_error": "In our tests of r²SCAN on nine mostly stiff crystals without moments, the gap's dE/d ln V was on average 1.0 eV from the measured one and its dE/dP 7 meV per GPa, though a soft crystal's error per GPa can be many times that."}, "notes": ["Its molecules, chains or layers are only weakly bound to one another, so the modulus, and any slope per GPa, is rough.", "The remaining notes are on the crystal's structure and ground state.", "In a crystal of molecules, the gap in r²SCAN+rVV10 was typically 35 to 45% narrower than by G₀W₀ in our tests."], "caution": "Some of these results are doubtful; see the notes after them.", "values": {"gap_slope_with_pressure_meV_per_GPa": -34.7, "gap_slope_with_log_volume_eV": 0.41, "least_direct_gap_slope_with_log_volume_eV": 0.49, "hydrostatic_bulk_modulus_GPa": 11.7}, "structure": {"cell": {"a": 6.645, "b": 9.054, "c": 9.548, "alpha": 68.32, "beta": 81.65, "gamma": 76.28}, "sites": [["C", "2i", 0.1298, 0.2677, 0.3268], ["C", "2i", 0.1684, 0.2651, 0.1676], ["C", "2i", 0.2071, 0.6731, 0.2203], ["C", "2i", 0.2187, 0.1008, 0.0044], ["C", "2i", 0.2256, 0.5555, 0.697], ["C", "2i", 0.3342, 0.0401, 0.6673], ["H", "2i", 0.0107, 0.0806, 0.1969], ["H", "2i", 0.0596, 0.3581, 0.0896], ["H", "2i", 0.0976, 0.7206, 0.5024], ["H", "2i", 0.1044, 0.187, 0.9277], ["H", "2i", 0.1547, 0.8061, 0.6202], ["H", "2i", 0.1595, 0.4575, 0.6943], ["H", "2i", 0.1877, 0.3685, 0.3316], ["H", "2i", 0.2131, 0.1558, 0.4057], ["H", "2i", 0.2268, 0.9783, 0.0069], ["H", "2i", 0.2395, 0.5456, 0.8124], ["H", "2i", 0.2618, 0.0148, 0.2323], ["H", "2i", 0.3244, 0.2866, 0.1258], ["H", "2i", 0.3699, 0.1342, 0.969], ["H", "2i", 0.3791, 0.5515, 0.6385], ["N", "2i", 0.0922, 0.7129, 0.6157], ["N", "2i", 0.1255, 0.6946, 0.3311], ["N", "2i", 0.1585, 0.1061, 0.1586], ["N", "2i", 0.2219, 0.9507, 0.6853], ["S", "2i", 0.3136, 0.6432, 0.0656], ["S", "2i", 0.4857, 0.1658, 0.6419]], "relaxed_in": "r²SCAN+rVV10", "starting_structure": "a measured one from the Crystallography Open Database"}, "ground_state": {"method": "r²SCAN+rVV10", "program": "dft", "energy_above_hull_meV_per_atom": 154, "band_gap_eV": 4.72, "magnetic_order": "none"}, "notes_on_the_results": {"notes": ["With 2% less and more volume (steps of 0.02 in ln V), and the shape and atoms relaxed, the pressure changes by +0.25 and −0.22 GPa, which is a bulk modulus of 11.7 GPa. Each 1% of volume changes a by 0.40%, b by 0.29% and c by 0.13%, and the angles too.", "The r²SCAN+rVV10 gap changes by −9 meV when squeezed and by +8 meV when stretched, so dE/d ln V is 0.41 eV and dE/dP is −34.7 meV per GPa.", "The least direct gap changes by −10 meV when squeezed and by +10 meV when stretched, so its dE/d ln V is 0.49 eV and its dE/dP is −41.9 meV per GPa.", "A slope of under 1 eV in the volume is within the method's error, so even its sign is unsure."]}, "run_times": {"this_property": ["r²SCAN+rVV10 relaxation in a fixed cell, 9 runs (52 atoms, 80 k-points): from 27 s (1 step) to 93 s (8 steps) on 16 vCPUs (Intel Xeon), summing to 9.8 min.", "r²SCAN+rVV10 single point with band energies, 3 runs (52 atoms, 24 k-points, bands at 82 k-points): 17 to 27 s each on 16 vCPUs (Intel Xeon), summing to 65 s.", "Together these used 2.9 vCPU-hours."]}}